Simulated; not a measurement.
{"formula": "CsAg2HfF8", "space_group": "C2/m", "property": "effective masses", "method": {"name": "r²SCAN without spin–orbit coupling or phonons, as the bare bands' conductivity masses, averaged over each edge's carriers at 300 K", "program": "The DFT code and BoltzTraP2 26.3.1"}, "notes": ["A carrier's mass is the harmonic mean over directions.", "The distance to the next band is the least at one k-point, among the states within 0.1 eV of the edge.", "A density-of-states mass is that of one band with both spins which would hold as many carriers.", "The moments are held in their order, which a real crystal may have lost at 300 K. Another order, even of nearly the same energy, can halve or double a heavy mass.", "Coordinates of k are in the reciprocal axes of the conventional cell.", "The remaining notes are on the crystal's structure and ground state.", "r²SCAN can choose the wrong magnetic order, or give one to a crystal that really has none."], "caution": "Some of these results are doubtful; see the notes after them.", "values": {"electron_mass_mₑ": 15, "electron_masses_by_direction_mₑ": {"at 16° from the normal to the ab plane": 8.8, "along b": 17, "at 16° from a": 33}, "electron_density_of_states_mass_mₑ": 6.7, "effective_density_of_conduction_states_at_300_K_per_cm3": 4.4e+20, "conduction_bottom_at": "zone-boundary point k = (1, 0, 0)", "distance_to_the_next_conduction_band_of_its_spin_eV": 3.31, "distance_to_the_conduction_bottom_of_the_other_spin_eV": 3.27, "hole_mass_mₑ": 10, "hole_masses_by_direction_mₑ": {"at 2° from a": 5.6, "at 2° from the normal to the ab plane": 18, "along b": 18}, "hole_density_of_states_mass_mₑ": 5.4, "effective_density_of_valence_states_at_300_K_per_cm3": 3.1e+20, "valence_top_at": "zone-boundary point k = (1, 0, 0)", "distance_to_the_next_valence_band_of_its_spin_eV": 0.77, "distance_to_the_valence_top_of_the_other_spin_eV": 0.31}, "structure": {"cell": {"a": 8.49, "b": 6.745, "c": 8.378, "beta": 109.53}, "sites": [["Cs", "2a", 0, 0, 0], ["Ag", "4i", 0.4496, 0, 0.7774], ["Hf", "2c", 0, 0, 0.5], ["F", "4i", 0.2456, 0, 0.5318], ["F", "4i", 0.3459, 0, 0.9891], ["F", "8j", 0.041, 0.2054, 0.6816]], "relaxed_in": "r²SCAN", "starting_structure": "a calculated one from the Alexandria database"}, "ground_state": {"method": "r²SCAN", "program": "dft", "energy_above_hull_meV_per_atom": 89, "magnetic_order": "ferromagnetic", "kind_of_order_is_decided_in_this_method": false}, "notes_on_the_results": {"notes": ["The gap of these bands, 0.42 eV, is well under HSE06's, 1.03, so their edges may be other states than the real ones, or have other shapes.", "The remaining notes are on the crystal's structure and ground state.", "The magnetic order is undecided, since the lowest states are too close to rank with confidence.", "The gap depends on the order: in r²SCAN and on the same k-points, another state, with opposed spins and no net moment, has a gap that is 0.12 eV wider.", "In r²SCAN, a gap as narrow as this crystal's is often half the real one, or less."], "on_the_method": {"known_error": "We have no test on magnets or on bands as narrow as its electrons' and holes', whose masses depend strongly on the functional, and whose real carriers often hop as small polarons."}}, "run_times": {"this_property": ["r²SCAN single point with band energies, 4 runs (12 atoms, 192 k-points, spin-polarised): from 24 s (bands at 74 k-points) to 70 s (bands at 320 k-points) on 16 vCPUs (Intel Xeon), summing to 3.0 min.", "BoltzTraP2, band interpolation and Boltzmann transport (12 atoms, 3 bands, 283 irreducible k-points): 3 s on 4 vCPUs (AMD EPYC).", "Together these used 48 vCPU-minutes."]}}